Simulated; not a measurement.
{"formula": "Li2TlF5", "space_group": "Cmcm", "property": "orbital make-up of the electronic states", "method": {"name": "r²SCAN, with Löwdin's projections of the states", "program": "our DFT code", "known_error": "In our tests on 61 crystals, our DFT code and VASP agreed within 0.05 eV on a centre and 1 point on a share nine times in ten, but another choice of orbitals often changes a share by 10 to 60% of itself, and typically moves a centre by 0.1 eV, or by 0.3 for an early metal's d and 0.7 for a metal's p."}, "notes": ["Our DFT code projects the states on free atoms' orbitals, made orthogonal by Löwdin's method, and our own script averages over energy, so counts and shares are approximate.", "A shell's centre is the mean energy of the middle 80% of its filled states, over all its element's atoms, and its marks are the means around their 10% and 90% points. Its count includes its share of the bonds, so a formally empty shell has one too.", "What a shell has below the lowest energy that is counted, as in the 2s bands of N, O and F, is left out, so its count can be short.", "Energies are from the valence-band top, and states are counted down to −12 eV, or −17 for Tl 6s. A shell may have gaps between its marks, so its centre is a mean and needn't be a level. Weight in a distant band can pull a mark far out, and the centre too.", "The shares of the highest filled and the lowest empty state are means over any states that are degenerate with them. Those within 0.3 eV can differ, since a flatter band nearby can outweigh that state.", "The rest of the states lies in shells that aren't named, such as most elements' outer s, or in no orbital, as between the atoms. Most metals' empty p shells aren't projected on, so their neighbours' counts and shares take in part of that weight.", "These states are calculated without spin–orbit coupling, which would split Tl 6p.", "The remaining notes are on the crystal's structure and ground state.", "The gap of a halide in r²SCAN is typically 25 to 35% too narrow, by our tests."], "values": {"filled_shells": {"Tl 6s": {"electrons_per_atom": 0.6, "centre_eV": -4.68, "lower_mark_eV": -5.2, "upper_mark_eV": -3.4}, "Tl 6p": {"electrons_per_atom": 0.5, "centre_eV": -2.53, "lower_mark_eV": -3.1, "upper_mark_eV": -1.4}, "F 2p": {"electrons_per_atom": 5.7, "centre_eV": -1.49, "lower_mark_eV": -3.4, "upper_mark_eV": -0.5}}, "shares_within_0.3_eV_of_the_valence_band_top_percent": {"F 2p": 91, "the rest": 9}, "shares_within_0.3_eV_of_the_conduction_band_bottom_percent": {"Tl 6s": 43, "F 2p": 28, "Tl 6p": 1, "the rest": 28}, "shares_of_the_highest_filled_state_percent": {"F 2p": 91, "the rest": 9}, "shares_of_the_lowest_empty_state_percent": {"Tl 6s": 42, "F 2p": 25, "the rest": 33}}, "structure": {"cell": {"a": 4.079, "b": 10, "c": 10.49}, "sites": [["Li", "8f", 0, 0.1344, 0.0499], ["Tl", "4c", 0, 0.8012, 0.25], ["F", "4c", 0, 0.218, 0.25], ["F", "8f", 0, 0.0435, 0.6129], ["F", "8f", 0, 0.3094, 0.5718]], "relaxed_in": "r²SCAN", "starting_structure": "a calculated one from the Alexandria database"}, "ground_state": {"method": "r²SCAN", "program": "our DFT code", "energy_above_hull_meV_per_atom": 82, "magnetic_order": "none"}, "run_times": {"this_property": ["Our DFT code, r²SCAN single point with density of states (16 atoms, 147 k-points, 1,350-point k-mesh for the density of states): 41 s on 16 vCPUs (Intel Xeon)."]}}